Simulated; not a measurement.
{"formula": "CuAlCOCl4", "space_group": "P-1", "property": "lattice thermal conductivity", "of": {"temperature_K": 600}, "method": {"name": "the phonons' Boltzmann equation by relaxation times, with three-phonon and isotope scattering, and wave-like tunnelling between branches, on forces from r²SCAN+rVV10", "program": "The DFT code and phono3py 4.13, with our own scripts for the force constants", "known_error": "In our tests near 300 K, some in PBEsol, crystals that were too anharmonic for this method or had imaginary modes came out at 0.3 to 4 times the measured value."}, "notes": ["The crystal is taken as perfectly ordered, and any mixing of its elements on one kind of site, as in a solid solution, would usually lower the conductivity, and greatly if their masses differ widely.", "An element's sites are numbered in the order in which the structure lists them.", "Wavevectors q are in the reciprocal axes of the conventional cell.", "The remaining notes are on the crystal's structure and ground state.", "r²SCAN binds monovalent Cu in halides too weakly against divalent Cu and the metal, by 0.3 to 0.5 eV for each Cu atom in our tests against measurement. So it makes the real CuCl, CuBr and CuI unstable, and halides with less Cu too stable.", "r²SCAN+rVV10 puts Cu's and Ag's filled d levels too high, so such a compound's gap is typically 1 to 2 eV too narrow, and can close."], "caution": "Some of these results are doubtful; see the notes after them.", "structure": {"cell": {"a": 6.889, "b": 6.664, "c": 8.443, "alpha": 69.93, "beta": 84.7, "gamma": 86.1}, "sites": [["Cu", "2i", 0.2421, 0.0266, 0.2256], ["Al", "2i", 0.2497, 0.214, 0.7612], ["C", "2i", 0.2639, 0.294, 0.2265], ["O", "2i", 0.2859, 0.4562, 0.2359], ["Cl", "2i", 0.0195, 0.1814, 0.6139], ["Cl", "2i", 0.211, 0.4964, 0.8212], ["Cl", "2i", 0.2569, 0.9266, 0.9846], ["Cl", "2i", 0.4824, 0.7912, 0.3926]], "relaxed_in": "r²SCAN+rVV10", "starting_structure": "a calculated one from the Materials Cloud three-dimensional crystals database, as copied in the data set Massive Atomic Diversity"}, "values": {"conductivity_W_per_m_K": null}, "ground_state": {"method": "r²SCAN+rVV10", "program": "dft", "energy_above_hull_meV_per_atom": 134, "magnetic_order": "none"}, "notes_on_the_results": {"notes": ["The conductivity isn't settled, since the fitted force constants give imaginary phonons, among them one of 10i cm⁻¹ at q = (0, 1/4, 1/4) (in the Brillouin zone of P-1), moving the atoms mostly along a, with 59% of its kinetic energy on Cl (18% on Cl3 and 16% on Cl1), 21% on Cu and 10% on Al, so the crystal may be unstable at 0 K in this method, though the error from the fit or the k-points can be as large in a soft mode.", "With the imaginary modes simply left out, phono3py gives 0.40 W/(m K) at 600 K, as a mean over directions, with principal values from 0.28 to 0.55. That is by relaxation times and tunnelling, and without four-phonon scattering. It may be far off, and counts as no value. In our test in DFT, five real crystals with modes of up to 110i cm⁻¹ came out at 0.3 to 1.9 times their measured conductivities.", "In its harmonic spectrum, by frozen waves, a mode at Γ or on the zone's boundary is too soft, beside the calculation's noise, to be sure of its frequency or that it's real.", "The remaining notes are on the crystal's structure and ground state.", "The crystal's relaxation moved far from the starting structure."]}, "run_times": {"this_property": ["Drawing of randomly displaced supercells: 3 s on 4 vCPUs (AMD EPYC).", "r²SCAN+rVV10 single point, 144 runs: from 5 s (48 atoms, 4 k-points) to 24 s (80 atoms, 4 k-points) on 16 vCPUs, summing to 27 min.", "r²SCAN+rVV10 single point, 2 runs (48 atoms, 2 k-points): 15 to 18 s each on 4 vCPUs (AMD EPYC).", "r²SCAN DFPT permittivity and Born charges with their ground state (16 atoms, 32 k-points, further k-points of its own for the field's response): 18 s on 16 vCPUs (AMD EPYC).", "phono3py, harmonic phonons, after a fit of force constants to given forces (16 atoms, 441 q-points): 4.5 min on 16 vCPUs (AMD EPYC).", "phono3py, phonon Boltzmann transport by relaxation times with three-phonon scattering, after a fit of force constants to given forces (16 atoms, 441 q-points): 8.6 min on 16 vCPUs (AMD EPYC).", "Together these used 11 vCPU-hours."]}}